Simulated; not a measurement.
{"formula": "MgZrSb2", "space_group": "Imm2", "property": "band gap", "method": {"name": "HSE06, without phonons or spin–orbit coupling, but for the values that name the coupling", "program": "dft", "known_error": "In our tests HSE06 closed several narrow gaps, of up to 0.3 eV, and an optical one of 0.75 eV. A zero can also be false where the real crystal has a lower symmetry."}, "values": {"band_gap_eV": 0.0, "band_gap_with_spin_orbit_eV": 0.0}, "structure": {"cell": {"a": 4.081, "b": 13.472, "c": 7.484}, "sites": [["Mg", "4d", 0, 0.1213, 0], ["Zr", "4d", 0, 0.3717, 0.0147], ["Sb", "2a", 0, 0, 0.3461], ["Sb", "2b", 0, 0.5, 0.3281], ["Sb", "4d", 0, 0.2544, 0.6805]], "relaxed_in": "r²SCAN+rVV10", "starting_structure": "a calculated one from the Alexandria database"}, "ground_state": {"method": "r²SCAN+rVV10", "program": "dft", "energy_above_hull_meV_per_atom": 62, "band_gap_eV": 0.0, "band_gap_with_spin_orbit_eV": 0.0, "magnetic_order": "none"}, "notes_on_the_results": {"notes": ["When HSE06 is made self-consistent with spin–orbit coupling, there is still no gap."]}, "run_times": {"this_property": ["HSE06 single point with band energies (8 atoms, 80 k-points, bands at 7 k-points): 49 s on 16 vCPUs (Intel Xeon).", "r²SCAN+SOC single point with band energies (8 atoms, 135 k-points, with a search for the band edges over many further k-points): 16 s on 16 vCPUs (Intel Xeon).", "HSE06+SOC single point with band energies (8 atoms, 80 k-points, bands at 4 k-points): 4.0 min on 32 vCPUs (Intel Xeon).", "r²SCAN single point, 2 runs (8 atoms): 11 s (48 k-points) and 29 s (480 k-points) on 4 vCPUs (Intel Xeon).", "r²SCAN single point with band energies (8 atoms, 240 k-points, bands at 193 k-points): 20 s on 16 vCPUs (Intel Xeon).", "Together these used 2.5 vCPU-hours."]}}